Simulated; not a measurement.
{"formula": "Mg4In2Ga3", "space_group": "C2/m", "property": "relaxed structure and formation energy", "method": {"name": "r²SCAN", "program": "dft", "known_error": "On alloys and other crystals with few anions or none in our tests, it missed measured formation enthalpies by 0.05 eV per atom and volumes by 1.5% on average. Its competing phases and elements may have used any of our builds. Put on one zero, their energies agreed within 0.13 meV per atom in nine of ten, but about one magnetic run in fifty ended in another state."}, "notes": ["A learned potential took the relaxation's first steps, and DFT finished it. No distortion of lower symmetry was looked for, except any that an order of spins or orbitals brings, so the crystal may be unstable against one.", "The hull is built from a list of measured and predicted phases of these elements, in the same method. Most of those were relaxed by a learned potential and then loosely by DFT, which in a few left the potential's cell as it was.", "The states at the Fermi level are averaged over about 0.1 eV.", "A label such as Mg1 counts that element's sites, in the structure's order.", "The formation energy is relative to hcp Mg, tetragonal In and α-Ga.", "Our list of phases has no other structure of this formula, so none was compared."], "structure": {"cell": {"a": 9.419, "b": 4.38, "c": 9.381, "beta": 107.76}, "sites": [["Mg", "4i", 0.0151, 0, 0.3408], ["Mg", "4i", 0.337, 0, 0.1094], ["In", "4i", 0.3256, 0, 0.7728], ["Ga", "2a", 0, 0, 0], ["Ga", "4i", 0.3471, 0, 0.4448]], "relaxed_in": "r²SCAN", "before_relaxation": {"source": "a calculated one from the Alexandria database", "space_group": "C2/m", "cell": {"a": 9.539, "b": 4.534, "c": 9.274, "beta": 108.03}, "sites": [["Mg", "4i", 0.0154, 0, 0.3394], ["Mg", "4i", 0.3357, 0, 0.1107], ["In", "4i", 0.3254, 0, 0.7709], ["Ga", "2a", 0, 0, 0], ["Ga", "4i", 0.3454, 0, 0.4448]]}}, "values": {"formation_energy_eV_per_atom": -0.074, "energy_above_hull_meV_per_atom": 82, "cohesive_energy_eV_per_atom": 2.31, "band_gap_eV": 0.0, "states_at_fermi_level_per_eV_per_atom": 0.37, "unenhanced_sommerfeld_coefficient_mJ_per_K2_per_mol_of_atoms": 0.88, "density_g_per_cm3": 4.83, "volume_Å3_per_atom": 20.47, "magnetic_order": "none", "dimensions_of_bonding": 3, "is_polar": false, "nearest_neighbours_Å": {"Ga–Ga": 2.75, "Mg–Ga": 2.98, "Mg–In": 3.03}, "neighbours": {"Mg1": "6 Ga at 2.98 to 3.16 Å, 3 In (2 at 3.03 and 1 at 3.06 Å) and 3 Mg (1 at 3.09 and 2 at 3.18 Å) [cuboctahedron]", "Mg2": "4 Ga (1 at 3.02, 2 at 3.03 and 1 at 3.12 Å), 4 In (1 at 3.03, 2 at 3.07 and 1 at 3.13 Å) and 4 Mg (2 at 3.11 and 2 at 3.18 Å) [cuboctahedron]", "In": "7 Mg at 3.03 to 3.13 Å and 5 Ga (2 at 3.10, 1 at 3.14 and 2 at 3.15 Å) [cuboctahedron]", "Ga1": "8 Mg (2 at 3.02, 4 at 3.03 and 2 at 3.16 Å) and 4 In at 3.15 Å [cuboctahedron]", "Ga2": "3 Ga (1 at 2.75 and 2 at 3.22 Å), 6 Mg at 2.98 to 3.12 Å and 3 In (2 at 3.10 and 1 at 3.14 Å) [cuboctahedron]"}, "lowest_mixture_of_other_formulas": [{"formula": "MgGa", "space_group": "Cmcm", "share_of_atoms": 0.444, "formation_energy_eV_per_atom": -0.173, "structure_is_by_analogy": true}, {"formula": "MgInGa", "space_group": "F-43m", "share_of_atoms": 0.333, "formation_energy_eV_per_atom": -0.144, "structure_is_from": "Alexandria"}, {"formula": "MgIn", "space_group": "P4/mmm", "share_of_atoms": 0.222, "formation_energy_eV_per_atom": -0.136, "structure_is_from": "the Materials Project"}], "energy_above_that_mixture_meV_per_atom": 82}, "notes_on_the_results": {"notes": ["No moments survive from a start with parallel spins."]}, "run_times": {"relaxation_and_ground_state": ["The learned potential PET-MAD, first guess at the structure, which DFT may not use (9 atoms): 13 s on 4 vCPUs (AMD EPYC).", "r²SCAN single point, 2 runs (9 atoms): 10 s (192 k-points, light settings) and 18 s (64 k-points, spin-polarised) on 4 vCPUs.", "r²SCAN single point, 2 runs (9 atoms): 8 s (192 k-points, spin-polarised, light settings) and 10 s (576 k-points) on 16 vCPUs (AMD EPYC).", "r²SCAN relaxation (9 atoms, 240 k-points, 6 steps): 14 s on 16 vCPUs (AMD EPYC).", "r²SCAN single point with band energies (9 atoms, 288 k-points, bands at 314 k-points): 12 s on 16 vCPUs (AMD EPYC).", "Together these used 14 vCPU-minutes."]}}